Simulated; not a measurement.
{"formula": "Sc5Pd4Ga", "space_group": "P4/mmm", "property": "relaxed structure and formation energy", "method": {"name": "r²SCAN", "program": "dft", "known_error": "On alloys and other crystals with few anions or none in our tests, it missed measured formation enthalpies by 0.05 eV per atom and volumes by 1.5% on average. Its competing phases and elements may have used any of our builds. Put on one zero, their energies agreed within 0.13 meV per atom in nine of ten, but about one magnetic run in fifty ended in another state."}, "notes": ["A learned potential took the relaxation's first steps, and DFT finished it. No distortion of lower symmetry was looked for, except any that an order of spins or orbitals brings, so the crystal may be unstable against one.", "The hull is built from a list of measured and predicted phases of these elements, in the same method. Most of those were relaxed by a learned potential and then loosely by DFT, which in a few left the potential's cell as it was.", "In our tests the cohesive energies of 22 transition metals missed by 0.4 eV per atom on average, and a compound carries its elements' errors in proportion.", "The states at the Fermi level are averaged over about 0.1 eV.", "A label such as Sc1 counts that element's sites, in the structure's order.", "The formation energy is relative to hcp Sc (ferromagnetic in r²SCAN, unlike the real metal; the moments lower that metal by about 40 meV per Sc atom), fcc Pd (ferromagnetic in r²SCAN, unlike the real metal; the moments lower that metal by about 10 meV per Pd atom) and α-Ga.", "Our list of phases has no other structure of this formula, so none was compared."], "values": {"formation_energy_eV_per_atom": -0.861, "energy_above_hull_meV_per_atom": 2, "cohesive_energy_eV_per_atom": 4.8, "band_gap_eV": 0.0, "states_at_fermi_level_per_eV_per_atom": 0.6, "unenhanced_sommerfeld_coefficient_mJ_per_K2_per_mol_of_atoms": 1.42, "density_g_per_cm3": 6.63, "volume_Å3_per_atom": 18.04, "magnetic_order": "none", "dimensions_of_bonding": 3, "is_polar": false, "nearest_neighbours_Å": {"Sc–Pd": 2.82, "Sc–Ga": 2.89}, "neighbours": {"Sc1": "8 Pd at 2.86 Å and 6 Sc at 3.30 Å", "Sc2": "8 Pd (4 at 2.85 and 4 at 2.88 Å) and 6 Sc (1 at 3.28 and 5 at 3.30 Å)", "Sc3": "4 Pd at 2.82 Å, 4 Ga at 2.89 Å and 6 Sc (1 at 3.28, 4 at 3.30 and 1 at 3.43 Å)", "Pd1": "8 Sc (4 at 2.85 and 4 at 2.86 Å) and 6 Pd (4 at 3.30, 1 at 3.32 and 1 at 3.33 Å)", "Pd2": "8 Sc (4 at 2.82 and 4 at 2.88 Å), 5 Pd (4 at 3.30 and 1 at 3.33 Å) and 1 Ga at 3.30 Å", "Ga": "8 Sc at 2.89 Å, 4 Ga at 3.30 Å and 2 Pd at 3.30 Å"}, "lowest_mixture_of_other_formulas": [{"formula": "ScPd", "space_group": "Pm-3m", "share_of_atoms": 0.8, "formation_energy_eV_per_atom": -0.908, "structure_is_from": "the Materials Project"}, {"formula": "ScGa", "space_group": "Cmcm", "share_of_atoms": 0.2, "formation_energy_eV_per_atom": -0.683, "structure_is_from": "the Materials Project"}], "energy_above_that_mixture_meV_per_atom": 2}, "structure": {"cell": {"a": 3.298, "c": 16.588}, "sites": [["Sc", "1a", 0, 0, 0], ["Sc", "2g", 0, 0, 0.1989], ["Sc", "2g", 0, 0, 0.3967], ["Pd", "2h", 0.5, 0.5, 0.1001], ["Pd", "2h", 0.5, 0.5, 0.3008], ["Ga", "1d", 0.5, 0.5, 0.5]], "relaxed_in": "r²SCAN", "before_relaxation": {"source": "a calculated one from the Alexandria database", "space_group": "P4/mmm", "cell": {"a": 3.299, "c": 16.801}, "sites": [["Sc", "1a", 0, 0, 0], ["Sc", "2g", 0, 0, 0.1996], ["Sc", "2g", 0, 0, 0.3977], ["Pd", "2h", 0.5, 0.5, 0.1002], ["Pd", "2h", 0.5, 0.5, 0.3005], ["Ga", "1d", 0.5, 0.5, 0.5]]}}, "notes_on_the_results": {"notes": ["The relaxed crystal is itself among the listed phases, one from Alexandria.", "No lower state came from starting with parallel spins."]}, "run_times": {"relaxation_and_ground_state": ["The learned potential PET-MAD, first guess at the structure, which DFT may not use (10 atoms): 11 s on 4 vCPUs (AMD EPYC).", "r²SCAN single point, 5 runs (10 atoms): from 14 s (256 k-points, light settings) to 25 s (484 k-points) on 4 vCPUs (AMD EPYC), summing to 1.7 min.", "r²SCAN relaxation (10 atoms, 256 k-points, 6 steps): 16 s on 16 vCPUs (AMD EPYC).", "r²SCAN single point with band energies (10 atoms, 288 k-points, bands at 141 k-points): 13 s on 16 vCPUs (AMD EPYC).", "Together these used 15 vCPU-minutes."]}}